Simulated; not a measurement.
{"material": "amorphous B₅₀H₂₃N₁₉Si₈ at 1.718 g/cm³", "family": "covalent amorphous films", "design": {"base": "B", "second": "N", "second_percent": 19, "third": "H", "third_percent": 23, "fourth": "Si", "fourth_percent": 8, "packing": 68}, "nominal_atomic_percent": {"B": 50.0, "H": 23.0, "N": 19.0, "Si": 8.0}, "method": "One cell of this glass, which learned potentials quenched from the melt and DFT then relaxed. One cell's values scatter about the glass's. Springs hindered gas molecules from forming while it was hot, and where there is Si they also hinder any O from bonding to C or H. The density is an input. So fast a quench leaves far more dangling bonds than a real film has, and the composition may really crystallise or unmix. VASP then calculated the cells in r²SCAN+rVV10 at one k-point, without spin. A cell counts as relaxed if no force is over 0.15 eV/Å. A learned potential proposes how the ions follow a strain or a field, and directions in which it slides are pinned. That can leave one cell's modulus a fifth too high. The moduli are Voigt's averages, an upper bound. Neighbours are counted within 0.4 Å of the sum of their covalent radii but not across four-membered rings, and their means are over the atoms other than hydrogen. The mean bond length averages each kind of bond's median, and leaves out bonds to hydrogen. The formation energy is from the elements' crystals and molecules, whose runs had their own cutoff and k-meshes, with no correction. The electrons' responses are plain r²SCAN's. The spectrum is of independent electrons on a finer mesh, with the empty bands raised by HSE06's shift. The index is at 633 nm, from ε∞ in a finite field, with that spectrum's dispersion. A defect's absorption can pull a cell's index below √ε∞.", "check_against_measurements": {"summary": "Against measurements on deposited films, at their measured densities, this method's mean error, and its root-mean-square error in a change, were: Young's modulus 15% high and 31% (9 cases, and 4 with no value); index 31% high and 76% (10 cases, and 7 with no value); dielectric constant κ 4% low and 23% (13 cases, and 1 with no value). Over amorphous materials of all sorts, they were 1% high and 2% for 50 bond lengths, and 1% high and 13% for 53 coordination numbers. The index did no better than predicting no change. No formation energy or thermal conductivity was compared.", "properties": {"Young's modulus": {"bar": "missed, with an error in a change of 31%, against a bar of 22% and 143% for predicting no change", "least_change_taken_as_resolved": "37%"}, "dielectric constant κ": {"bar": "missed, with an error in a change of 23%, against a bar of 15% and 40% for predicting no change", "least_change_taken_as_resolved": "27%"}, "mean bond length": {"bar": "missed, with an error in a change of 2.7% among films, against a bar of 2% and 22% for predicting no change", "least_change_taken_as_resolved": "4%"}, "mean coordination number": {"bar": "missed, with an error in a change of 13% (15% among films), against a bar of 10% and 69% for predicting no change", "least_change_taken_as_resolved": "17%"}}, "failed": {"refractive index": "an error in a change of 76%, against a bar of 3.5% and 18% for predicting no change"}}, "atoms_in_the_cell": {"B": 59, "H": 27, "N": 22, "Si": 9}, "density_g_per_cm3": 1.718, "youngs_modulus_gpa": 103.134, "mean_coordination": 4.311, "mean_bond_length_angstrom": 1.719, "formation_energy_ev_per_atom": -0.262, "pressure_gpa": -2.035, "static_dielectric_constant": 6.433, "refractive_index": 2.548, "bulk_modulus_gpa": 61.107, "shear_modulus_gpa": 42.313, "electronic_dielectric_constant": 5.091, "hse06_gap_between_levels_at_gamma_ev": 1.984, "failures": [], "structure_from_the_learned_potential": {"cubic_cell_side_angstrom": 10.582, "positions_angstrom": {"B": [[6.083, 6.324, 2.107], [4.353, 9.992, 0.728], [7.666, 8.294, 4.46], [10.355, 6.051, 0.644], [0.019, 3.9, 2.39], [9.326, 7.868, 6.828], [6.945, 6.671, 4.598], [9.205, 4.81, 0.457], [9.671, 6.559, 5.669], [5.204, 8.884, 6.532], [2.183, 10.477, 2.101], [4.944, 1.083, 9.577], [6.921, 6.379, 6.415], [8.063, 1.645, 4.915], [8.066, 9.701, 0.596], [0.198, 5.196, 4.977], [0.785, 6.054, 6.336], [6.876, 2.188, 8.176], [8.57, 6.258, 7.004], [10.091, 0.416, 3.724], [3.997, 9.715, 5.707], [1.993, 8.834, 2.295], [10.488, 6.836, 2.286], [8.143, 8.945, 6.084], [10.478, 8.184, 7.995], [0.247, 4.299, 0.565], [2.751, 8.717, 5.038], [1.7, 0.741, 3.641], [3.791, 8.019, 5.966], [0.57, 0.715, 2.178], [7.683, 7.728, 7.295], [0.433, 8.41, 2.642], [1.601, 9.227, 3.984], [0.818, 9.705, 1.352], [3.195, 2.702, 3.137], [3.595, 3.919, 1.497], [1.255, 0.63, 6.411], [3.375, 1.614, 0.76], [4.663, 2.394, 7.204], [6.643, 8.05, 5.878], [7.065, 5.651, 10.464], [0.778, 10.573, 4.867], [8.644, 6.836, 4.224], [4.764, 5.621, 0.179], [8.153, 5.622, 5.426], [5.067, 7.123, 6.569], [0.866, 5.392, 1.868], [5.724, 2.581, 5.778], [10.399, 9.284, 4.13], [7.92, 0.361, 2.637], [9.439, 3.339, 1.303], [9.369, 8.252, 5.024], [8.649, 5.951, 1.671], [10.474, 5.366, 3.341], [10.041, 9.864, 2.383], [10.578, 2.278, 1.968], [8.228, 3.987, 8.898], [6.563, 10.522, 0.698], [3.982, 3.385, 9.636]], "H": [[7.312, 8.967, 3.552], [7.839, 1.488, 8.235], [6.329, 0.571, 5.442], [0.722, 3.004, 2.952], [10.572, 4.11, 5.436], [5.325, 9.055, 7.719], [4.686, 8.42, 3.097], [6.6, 3.554, 4.263], [2.655, 7.858, 1.854], [8.699, 2.495, 0.892], [8.943, 5.53, 7.855], [0.697, 1.611, 6.847], [8.231, 4.481, 5.153], [2.052, 5.515, 1.905], [3.905, 7.996, 9.548], [5.895, 1.184, 2.378], [1.004, 3.897, 10.327], [8.79, 2.422, 5.454], [1.466, 5.468, 5.359], [7.26, 7.994, 8.374], [1.785, 2.783, 1.34], [3.794, 5.378, 4.979], [9.229, 3.384, 8.66], [0.733, 5.357, 7.303], [5.74, 0.512, 7.762], [8.546, 9.017, 10.325], [8.148, 10.103, 6.351]], "N": [[8.702, 10.038, 1.806], [5.972, 6.104, 3.551], [8.172, 4.885, 9.996], [3.992, 3.945, 2.893], [3.951, 1.989, 10.096], [2.77, 2.664, 1.61], [5.794, 5.639, 9.759], [6.627, 0.616, 1.977], [7.265, 6.211, 1.257], [6.702, 1.516, 5.435], [5.601, 5.924, 7.026], [2.786, 1.741, 4.097], [5.343, 10.542, 10.398], [4.8, 6.556, 1.332], [8.611, 0.901, 3.79], [5.808, 3.692, 4.892], [6.965, 3.601, 8.25], [4.309, 3.622, 8.257], [5.519, 1.408, 8.209], [3.925, 4.418, 0.186], [3.351, 0.295, 1.249], [9.223, 6.21, 2.987]], "Si": [[5.625, 4.737, 8.258], [3.184, 1.118, 5.872], [1.912, 7.661, 6.795], [0.703, 9.324, 9.952], [0.412, 7.076, 9.587], [2.514, 7.934, 9.025], [1.159, 9.762, 7.776], [4.302, 8.176, 1.699], [4.854, 4.884, 4.111]]}}, "structure_relaxed_by_dft": {"cubic_cell_side_angstrom": 10.582, "positions_angstrom": {"B": [[6.066, 6.332, 2.146], [4.317, 9.973, 0.632], [7.652, 8.28, 4.497], [10.359, 6.052, 0.669], [0.057, 3.878, 2.378], [9.346, 7.884, 6.86], [6.945, 6.662, 4.63], [9.189, 4.776, 0.486], [9.671, 6.547, 5.713], [5.25, 8.971, 6.594], [2.179, 10.5, 2.005], [4.958, 1.085, 9.527], [6.916, 6.397, 6.464], [7.942, 1.674, 4.753], [8.139, 9.711, 0.475], [0.209, 5.2, 5.002], [0.805, 6.041, 6.343], [6.892, 2.221, 8.182], [8.573, 6.271, 7.045], [9.976, 0.337, 3.704], [4.004, 9.759, 5.783], [2.042, 8.868, 2.361], [10.525, 6.81, 2.307], [8.131, 8.948, 6.115], [10.542, 8.215, 8.047], [0.252, 4.338, 0.566], [2.692, 8.824, 5.212], [1.858, 0.622, 3.617], [3.778, 8.171, 6.178], [0.557, 0.666, 2.204], [7.696, 7.74, 7.341], [0.475, 8.38, 2.664], [1.571, 9.225, 4.066], [0.823, 9.65, 1.347], [3.263, 2.652, 3.137], [3.606, 3.918, 1.506], [1.192, 0.735, 6.33], [3.381, 1.604, 0.691], [4.653, 2.417, 7.181], [6.632, 8.039, 5.924], [7.059, 5.651, 10.487], [0.75, 0.029, 4.794], [8.653, 6.811, 4.263], [4.746, 5.638, 0.187], [8.135, 5.623, 5.477], [5.061, 7.167, 6.612], [0.89, 5.385, 1.898], [5.701, 2.629, 5.787], [10.379, 9.248, 4.134], [7.859, 0.25, 2.569], [9.481, 3.321, 1.313], [9.355, 8.252, 5.045], [8.604, 5.908, 1.722], [10.495, 5.369, 3.36], [10.021, 9.8, 2.367], [0.014, 2.247, 2.068], [8.229, 4.015, 8.893], [6.587, 10.458, 0.568], [3.981, 3.403, 9.628]], "H": [[7.287, 8.96, 3.594], [7.867, 1.539, 8.269], [6.234, 0.596, 5.324], [0.776, 2.969, 2.926], [10.555, 4.114, 5.458], [5.515, 9.314, 7.718], [4.752, 8.469, 3.076], [6.556, 3.611, 4.271], [2.626, 7.829, 1.961], [8.773, 2.471, 0.868], [8.959, 5.547, 7.9], [0.614, 1.715, 6.752], [8.198, 4.475, 5.235], [2.08, 5.49, 1.923], [3.904, 7.563, 9.647], [5.811, 1.002, 2.298], [0.997, 3.883, 10.331], [8.617, 2.582, 5.145], [1.463, 5.519, 5.327], [7.273, 8.024, 8.417], [1.838, 2.779, 1.378], [3.721, 5.446, 4.978], [9.23, 3.408, 8.659], [0.812, 5.362, 7.336], [5.79, 0.552, 7.728], [8.737, 9.135, 10.187], [8.112, 10.111, 6.366]], "N": [[8.689, 9.947, 1.749], [5.957, 6.122, 3.581], [8.165, 4.879, 10.02], [3.99, 3.942, 2.91], [3.987, 2.002, 10.065], [2.827, 2.629, 1.599], [5.791, 5.632, 9.783], [6.575, 0.48, 1.883], [7.243, 6.196, 1.29], [6.623, 1.537, 5.324], [5.58, 5.96, 7.064], [2.89, 1.647, 4.076], [5.334, 10.504, 10.311], [4.789, 6.573, 1.356], [8.524, 0.819, 3.722], [5.78, 3.754, 4.924], [6.98, 3.636, 8.218], [4.282, 3.644, 8.247], [5.558, 1.448, 8.175], [3.914, 4.431, 0.199], [3.31, 0.275, 1.113], [9.217, 6.156, 3.013]], "Si": [[5.606, 4.739, 8.271], [3.168, 1.159, 5.934], [1.856, 7.674, 6.85], [0.942, 9.289, 9.918], [0.444, 6.97, 9.559], [2.546, 7.7, 9.047], [1.004, 9.944, 7.71], [4.281, 8.196, 1.702], [4.812, 4.919, 4.14]]}}, "run_times": ["melt and quenches on learned NEPs in LAMMPS, and an anneal on PET-MAD-S 1.6, 6 runs (117 to 122 atoms): 3,498 to 6,698 s each on 4 vCPUs (AMD EPYC, Intel Xeon).", "r²SCAN+rVV10 relaxation in VASP, 5 runs (117 to 122 atoms): 390 to 1,374 s each on 16 vCPUs (AMD EPYC, Intel Xeon).", "r²SCAN response to a field in VASP, 2 runs (117 to 122 atoms): 561 to 624 s each on 16 vCPUs (Intel Xeon).", "r²SCAN+rVV10 force constants in VASP, 2 runs (117 to 122 atoms): 424 to 728 s each on 16 vCPUs (AMD EPYC, Intel Xeon).", "r²SCAN+rVV10 elastic constants in VASP, 5 runs (117 to 122 atoms): 727 to 1,345 s each on 16 vCPUs (AMD EPYC, Intel Xeon).", "HSE06 levels in VASP, 3 runs (117 to 122 atoms): 61 to 337 s each on 16 vCPUs (AMD EPYC, Intel Xeon).", "r²SCAN optical spectrum in VASP, 3 runs (117 to 122 atoms): 453 to 635 s each on 16 vCPUs (AMD EPYC).", "r²SCAN response to a field in VASP, with no result: 74 s on 16 vCPUs (AMD EPYC)."]}